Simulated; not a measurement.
{"formula": "Y2CoIrSi4", "space_group": "Amm2", "property": "Mössbauer parameters", "of": {"nucleus": "193Ir"}, "method": {"name": "r²SCAN", "program": "dft", "known_error": "These runs use's own PAW data, which differ from the ground state's."}, "notes": ["Spin–orbit coupling is left out, which can move the gradients at and beside Ir. In our tests it moved some heavy elements' by next to nothing, and Bi's in Bi₂Se₃ by over half.", "The remaining notes are on the crystal's structure and ground state.", "r²SCAN puts the magnetic metals Cr, Fe and Co too low in energy beside many of their compounds, so one that has been made can seem unstable, most of all where that element is among its competing phases."], "values": {"sites": {"Ir": {"isomer_shift_mm_per_s": 1.06, "quadrupole_splitting_mm_per_s": -1.28, "Vzz_1e21_V_per_m2": -8.29, "asymmetry": 0.13, "Vzz_axis": "along c (towards a neighbouring Si)"}}}, "structure": {"cell": {"a": 4.034, "b": 4.074, "c": 16.513}, "sites": [["Y", "2a", 0, 0, 0], ["Y", "2b", 0.5, 0, 0.212], ["Co", "2a", 0, 0, 0.7822], ["Ir", "2b", 0.5, 0, 0.4269], ["Si", "2a", 0, 0, 0.3473], ["Si", "2a", 0, 0, 0.6491], ["Si", "2b", 0.5, 0, 0.5683], ["Si", "2b", 0.5, 0, 0.8475]], "relaxed_in": "r²SCAN", "starting_structure": "a calculated one from the Open Quantum Materials Database"}, "ground_state": {"method": "r²SCAN", "program": "dft", "energy_above_hull_meV_per_atom": 22, "magnetic_order": "none"}, "notes_on_the_results": {"notes": ["The parameters are for atoms at rest. Velocities are for the γ ray of 73 keV. The splitting has the sign of eQVzz, for the ground level's tabulated quadrupole moment Q of +751 mb (Stone, IAEA, INDC(NDS)-0833, 2021).", "By Löwdin's projections in the DFT code, Ir's d orbitals hold 8.19 electrons, and dxy + dx²−y² − (dxz + dyz)/2 − dz² is +0.04, with z along the axis of Vzz. These counts move charge from anions to cations, so they compare only between sites with like neighbours, and to about 0.03 electron. A positive imbalance makes Vzz more positive, but uneven p orbitals, which aren't counted, often outweigh it.", "The isomer shift is against Ir metal, from the density at the nucleus by a straight line that is fitted to the measured shifts of 7 sites. So few sites make the known error itself unsure, and five of them are complex ions, which we calculated in salts of our own choice."]}, "run_times": {"this_property": ["r²SCAN single point with electric field gradients (8 atoms, 2,940 k-points): 1.8 min on 4 vCPUs (Intel Xeon).", "r²SCAN single point with electric field gradients on a coarser k-mesh as a check (8 atoms, 1,440 k-points): 33 s on 4 vCPUs (Intel Xeon).", "r²SCAN single point (8 atoms, 630 k-points): 31 s on 4 vCPUs (AMD EPYC).", "Together these used 11 vCPU-minutes."]}}